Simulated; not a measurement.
{"formula": "In5Pb3", "space_group": "P4/mmm", "property": "electric field gradients and quadrupole couplings", "method": {"name": "r²SCAN", "program": "dft", "known_error": "In our tests on 74 crystals, 83 quadrupole couplings of various elements lay typically 10% from the measured ones, and within 25% four times in five, though small ones can be far off."}, "notes": ["The gradients are for atoms at rest. Vzz is the tensor's principal value of largest size. A coupling is the size of eQVzz/h, for the isotope's tabulated quadrupole moment Q (Stone, IAEA, INDC(NDS)-0833, 2021). A site's number counts its element's sites in the structure's order.", "Spin–orbit coupling is left out, which can move the gradients at and beside In and Pb. In our tests it moved some heavy elements' by next to nothing, and Bi's in Bi₂Se₃ by over half."], "caution": "Some of these results are doubtful; see the notes after them.", "values": {"sites": {"In1": {"Vzz_1e21_V_per_m2": -1.64, "asymmetry": 0.0, "Vzz_axis": "along c", "isotope": "115In", "quadrupole_coupling_size_MHz": 30.7, "highest_NQR_line_MHz": 5.12}, "In2": {"Vzz_1e21_V_per_m2": -1.62, "asymmetry": 0.0, "Vzz_axis": "along c", "isotope": "115In", "quadrupole_coupling_size_MHz": 30.3, "highest_NQR_line_MHz": 5.05}, "In3": {"Vzz_1e21_V_per_m2": -1.52, "asymmetry": 0.0, "Vzz_axis": "along c", "isotope": "115In", "quadrupole_coupling_size_MHz": 28.4, "highest_NQR_line_MHz": 4.73}, "Pb1": {"Vzz_1e21_V_per_m2": null}, "Pb2": {"Vzz_1e21_V_per_m2": null}}}, "structure": {"cell": {"a": 3.482, "c": 18.577}, "sites": [["In", "1a", 0, 0, 0], ["In", "2g", 0, 0, 0.2341], ["In", "2h", 0.5, 0.5, 0.117], ["Pb", "1b", 0, 0, 0.5], ["Pb", "2h", 0.5, 0.5, 0.3624]], "relaxed_in": "r²SCAN", "starting_structure": "a calculated one from the Alexandria database"}, "ground_state": {"method": "r²SCAN", "program": "dft", "energy_above_hull_meV_per_atom": 7, "magnetic_order": "none"}, "notes_on_the_results": {"notes": ["In 10²¹ V/m², Vzz comes out as −1.42 (asymmetry 0.00) at Pb1 and +1.06 (asymmetry 0.00) at Pb2. That isn't given as a value, since it changes much with the k-points.", "At In1, a coarser mesh of k-points changes the gradient by 12%.", "At In3, a coarser mesh of k-points changes the gradient by 10%.", "By Löwdin's projections, In1's p orbital along the axis of Vzz holds 0.57 electrons, and the two across it 0.56 each on average; In2's p orbital along the axis of Vzz holds 0.57 electrons, and the two across it 0.55 each on average; In3's p orbital along the axis of Vzz holds 0.57 electrons, and the two across it 0.56 each on average. These counts move charge from anions to cations, so they compare only between sites with like neighbours, and to about 0.03 electron. In our tests an imbalance of under 0.2 electron followed the gradient poorly."]}, "run_times": {"this_property": ["r²SCAN single point with electric field gradients (8 atoms, 1,734 k-points): 13 s on 16 vCPUs (Intel Xeon).", "r²SCAN single point with electric field gradients (8 atoms, 900 k-points): 40 s on 4 vCPUs (Intel Xeon).", "r²SCAN single point (8 atoms, 392 k-points): 44 s on 4 vCPUs (Intel Xeon).", "Together these used 9.1 vCPU-minutes."]}}